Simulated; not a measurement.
{"material": "amorphous HfO₂", "defect": "interstitial Ti", "method": "These results are calculated by density functional theory, in the hybrid HSE06 unless a key names another functional. The film is modelled by 6 periodic cells, with no surface, which were chosen from 12 for a low energy and a wide gap. First the learned potential PET-MAD-S 1.6 quenched them from the melt at about 70 K/ps, with springs to keep hot anions from pairing. r²SCAN then aged each by keeping whichever of over 100 local disturbances lowered it, and r²SCAN+rVV10 relaxed it to zero stress. Plain r²SCAN then relaxed its atoms once more. Each site is a random hollow of a cell. The film only relaxes about the defect, and isn't melted or annealed with it, so an impurity that was there during growth may be bonded otherwise. The search can move the defect by a bond or more, and to another place at each charge. Our plane-wave PAW DFT code relaxed each charge at fixed volume and spin, first in r²SCAN (500 eV) from distorted starts and from the neighbouring charges' structures, and then in HSE06 (450 eV) from the best of those, at Γ. Spin–orbit coupling and zero-point motion are left out. Charged cells have Kumagai and Oba's correction, and vertical levels that of Gake et al., both in our own code, with the film's dielectric constants from perturbation theory in r²SCAN, at Γ in one to three of its cells.", "known_error": "In our tests, mostly on vacancies, H and main-group guests in oxides and nitrides, a site's thermodynamic level in HSE06 moved by 0.05 eV in VASP at the same structures (root mean square), by 0.2 in a cell four times as large, and by 0.2 with 60% more starts, which moved a mean of six sites by 0.1. Most hardly moved, and a few by 1 eV or more. Those starts moved HSE06's vertical levels by 0.4 eV, and formation energies in both HSE06 and r²SCAN by 0.2, apart from two sites in Si₃N₄. Where we compared them, HSE06's gaps of such cells lay from about 1.5 eV under measured ones (SiO₂ and AlN) to about 1 over (Nb₂O₅), so whether a level near an edge is in a real film's gap isn't settled.", "check_against_measurements": "In HSE06, eleven vertical levels in amorphous oxides were 0.9 eV from measured absorption, photoemission and detrapping energies (root mean square), which misses our bar of 0.6, though an absorption also has the attraction that these leave out. The error in a change was 1.2 eV, against 2.1 for predicting none. HSE06's thermodynamic levels in two silicate glasses failed against redox potentials in melts: under 80% of pairs were in order, and changes were worse than predicting none. A melt compensates each charge and these cells don't, and the errors follow the defect's charge, by about 1 eV for each unit.", "definitions": "A level is the Fermi level at which two relaxed charges are equal in energy, whatever barrier lies between them. A vertical level keeps the atoms of its first charge, and has no attraction between electron and hole. Each method's edges are its own highest filled and lowest empty levels of the same cell with nothing added. They can be tail states, and they and the film's own traps can lie on the miscoordinated atoms that a fast quench leaves. U is the level at which a charge gains an electron less that at which it loses one. It is given only at sites where every carrier is on or beside the defect, and the spin on the Ti changes in both steps with no bond between anions made or broken, so its mean needn't be the difference of the mean levels. A carrier counts as spread if under about half of it lies in a sphere of 15 atoms' volume. So small a cell can't hold a shallow, hydrogen-like state. A state with no unpaired electron is spin-restricted. Each method has its own state of each charge, which is the lowest that it found, except that one with a spread carrier has to be 0.7 eV lower to count, and one with a carrier trapped elsewhere 0.5 eV. Charges that weren't tried can be lower, as the film itself can trap further carriers. A bond is any contact within 0.45 Å of the covalent radii's sum that no third atom bridges at over 80°. Formation energies have the Fermi level at the method's own valence edge, and exchange atoms with ω-Ti. They leave out what the glass itself gained, where undoing the defect shows a gain. If the Ti held all the change, its formal valence would be the charge. An atom's spin or share is that in its Voronoi cell.", "charges_tried": ["+4", "+3", "+2", "+1", "0"], "site": "1 of 6", "place_angstrom": [9.22, 10.4, 7.51], "the_host_cells_atoms_by_number_of_bonds_in_r2scan": {"Hf": {"6": 14, "7": 14, "8": 8}, "O": {"2": 1, "3": 41, "4": 29, "5": 1}}, "structure_before_relaxing_made_from_the_r2scan_host": {"lattice_angstrom": [[10.566, 0.143, -0.157], [0.142, 10.863, -0.103], [-0.16, -0.101, 11.085]], "positions_angstrom": {"Hf1": [2.83, 9.88, 4.2], "Hf2": [1.1, 7.46, 5.82], "Hf3": [1.39, 3.92, 6.67], "Hf4": [3.85, 0.9, 6.82], "Hf5": [7.63, 8.93, 0.02], "Hf6": [0.51, 0.97, 2.54], "Hf7": [5.43, 5.91, 0.82], "Hf8": [6.88, 2.79, 9.57], "Hf9": [0.2, 3.37, 9.79], "Hf10": [7.76, 5.95, 9.0], "Hf11": [4.7, 8.28, 9.58], "Hf12": [6.27, 1.46, 5.02], "Hf13": [2.4, 4.17, 1.29], "Hf14": [4.3, 10.54, 1.34], "Hf15": [9.91, 8.02, 3.05], "Hf16": [9.15, 10.54, 5.29], "Hf17": [3.37, 2.3, 9.87], "Hf18": [4.66, 7.24, 6.59], "Hf19": [7.89, 0.35, 2.36], "Hf20": [9.37, 0.56, 10.02], "Hf21": [6.86, 10.21, 8.13], "Hf22": [10.09, 8.23, 8.78], "Hf23": [8.76, 3.55, 6.16], "Hf24": [6.33, 8.5, 3.11], "Hf25": [0.06, 4.59, 3.46], "Hf26": [2.98, 2.38, 4.25], "Hf27": [1.3, 10.69, 7.79], "Hf28": [5.25, 2.62, 1.64], "Hf29": [8.43, 3.65, 1.19], "Hf30": [0.07, 6.25, 0.44], "Hf31": [7.87, 7.48, 5.91], "Hf32": [2.57, 5.91, 9.0], "Hf33": [5.49, 4.24, 6.86], "Hf34": [1.37, 9.25, 11.39], "Hf35": [6.95, 5.21, 3.91], "Hf36": [3.57, 5.76, 3.68], "O37": [3.37, 9.23, 10.92], "O38": [9.57, 8.49, 5.09], "O39": [4.22, 0.54, 4.81], "O40": [8.63, 4.25, 3.15], "O41": [2.27, 2.12, 6.36], "O42": [9.65, 5.28, 9.69], "O43": [1.65, 5.54, 2.61], "O44": [7.63, 1.1, 8.89], "O45": [7.4, 4.0, 7.93], "O46": [3.64, 5.94, 1.58], "O47": [0.39, 12.24, 8.94], "O48": [6.81, 3.52, 5.24], "O49": [5.11, 5.43, 5.17], "O50": [10.19, 3.73, 7.6], "O51": [8.99, 2.66, 10.37], "O52": [10.46, 3.65, 5.08], "O53": [4.62, 2.68, 5.79], "O54": [3.1, 7.26, 5.18], "O55": [4.35, 1.15, 11.2], "O56": [5.33, 8.9, 7.7], "O57": [0.48, 11.11, 0.58], "O58": [2.15, -0.59, 2.12], "O59": [1.9, 2.61, -0.04], "O60": [2.14, 3.74, 8.69], "O61": [1.23, 8.68, 4.12], "O62": [7.28, 10.46, 4.15], "O63": [7.04, 4.73, 10.56], "O64": [3.84, 1.41, 2.5], "O65": [6.16, 7.8, 1.01], "O66": [2.97, 0.69, 8.67], "O67": [1.38, 2.88, 2.81], "O68": [6.01, 9.84, 10.01], "O69": [10.43, 4.32, 0.96], "O70": [8.49, 10.78, 0.35], "O71": [8.93, 7.05, 7.67], "O72": [0.64, 8.7, 7.35], "O73": [0.51, 8.13, 1.46], "O74": [8.61, 9.6, 9.19], "O75": [5.5, 6.5, 3.01], "O76": [8.98, 7.48, 10.52], "O77": [10.68, 6.4, 4.44], "O78": [6.57, 1.85, 3.04], "O79": [4.28, 3.85, 0.23], "O80": [2.4, 4.37, 4.91], "O81": [1.57, 5.08, 10.73], "O82": [3.95, 5.31, 7.51], "O83": [3.97, 3.81, 2.96], "O84": [7.83, 7.12, 3.82], "O85": [8.25, 5.44, 5.61], "O86": [5.99, 8.08, 5.23], "O87": [9.84, 10.76, 3.3], "O88": [0.06, 11.17, 6.43], "O89": [6.11, -0.6, 1.78], "O90": [9.62, 6.34, 2.04], "O91": [6.39, 6.3, 7.3], "O92": [4.21, 6.37, 10.19], "O93": [3.28, 7.69, 8.19], "O94": [6.61, 7.43, 9.67], "O95": [6.91, 2.36, 0.45], "O96": [5.85, 0.65, 6.95], "O97": [9.22, 1.97, 2.02], "O98": [1.09, 7.4, 10.07], "O99": [8.2, 1.56, 5.74], "O100": [6.47, 4.42, 1.95], "O101": [8.0, 9.49, 6.66], "O102": [0.52, 9.84, 9.56], "O103": [8.29, 8.94, 2.13], "O104": [1.32, 5.94, 7.26], "O105": [1.69, 0.76, 4.18], "O106": [2.78, 10.13, 6.31], "O107": [4.37, 9.18, 3.05], "O108": [5.03, 2.86, 8.65], "Ti109": [9.22, 10.4, 7.51]}}, "gap_in_hse06_ev": 5.63, "gap_in_r2scan_ev": 4.49, "levels": [{"charges": "+4/+3", "above_valence_edge_in_hse06_ev": 2.56, "below_conduction_edge_in_hse06_ev": 3.08, "above_valence_edge_in_r2scan_ev": 1.96}, {"charges": "+3/+2", "above_valence_edge_in_hse06_ev": 3.64, "below_conduction_edge_in_hse06_ev": 1.99, "above_valence_edge_in_r2scan_ev": 2.87}, {"charges": "+2/+1", "above_valence_edge_in_hse06_ev": 4.37, "below_conduction_edge_in_hse06_ev": 1.27, "above_valence_edge_in_r2scan_ev": 3.46}, {"charges": "+1/0", "above_valence_edge_in_hse06_ev": 4.67, "below_conduction_edge_in_hse06_ev": 0.96, "above_valence_edge_in_r2scan_ev": 3.84}], "vertical_levels": [{"from_charge": "+4", "to_charge": "+3", "above_valence_edge_in_hse06_ev": 3.87, "below_conduction_edge_in_hse06_ev": 1.76}, {"from_charge": "+3", "to_charge": "+4", "above_valence_edge_in_hse06_ev": 1.2, "below_conduction_edge_in_hse06_ev": 4.44}, {"from_charge": "+3", "to_charge": "+2", "above_valence_edge_in_hse06_ev": 4.63, "below_conduction_edge_in_hse06_ev": 1.01}, {"from_charge": "+2", "to_charge": "+3", "above_valence_edge_in_hse06_ev": 2.6, "below_conduction_edge_in_hse06_ev": 3.03}, {"from_charge": "+2", "to_charge": "+1", "above_valence_edge_in_hse06_ev": 5.26, "below_conduction_edge_in_hse06_ev": 0.38}, {"from_charge": "+1", "to_charge": "+2", "above_valence_edge_in_hse06_ev": 3.4, "below_conduction_edge_in_hse06_ev": 2.23}, {"from_charge": "+1", "to_charge": "0", "above_valence_edge_in_hse06_ev": 5.53, "below_conduction_edge_in_hse06_ev": 0.11}, {"from_charge": "0", "to_charge": "+1", "above_valence_edge_in_hse06_ev": 3.62, "below_conduction_edge_in_hse06_ev": 2.02}], "u_by_charge_in_hse06_ev": {"+3": 1.09, "+2": 0.72, "+1": 0.31}, "states_in_hse06": [{"charge": "+4", "unpaired_electrons": 0, "lowest_of_the_charges_tried_at_fermi_levels": "below 2.56 eV", "formation_energy_in_r2scan_ev": -9.97, "correction_included_in_hse06_ev": 2.39, "bonds_of_the_added_Ti": "O at 1.80, O at 1.86, O at 1.88, O at 1.91, O at 1.97 Å", "unpaired_electrons_tried_in_either_method": [0], "starts": {"HSE06": 1, "r²SCAN": 7}, "largest_force_ev_per_angstrom": 0.023, "relaxed_positions_of_atoms_that_moved_over_0.15_angstrom": {"Hf9": [0.24, 3.44, 9.98], "Hf20": [9.4, 0.48, 10.25], "Hf23": [8.76, 3.74, 5.52], "Hf27": [1.43, 10.51, 7.84], "Hf35": [6.83, 5.3, 3.85], "O40": [8.65, 4.16, 3.37], "O44": [7.92, 1.21, 8.64], "O50": [9.93, 3.45, 7.31], "O52": [10.66, 3.66, 4.94], "O60": [1.96, 3.72, 8.69], "O85": [8.11, 5.55, 5.61], "O88": [-0.07, 11.17, 6.66], "O99": [8.31, 1.65, 5.87], "Ti109": [9.52, 12.61, 7.42]}}, {"charge": "+3", "unpaired_electrons": 1, "carriers": "on or beside the defect", "lowest_of_the_charges_tried_at_fermi_levels": "above 2.56 eV and below 3.64 eV", "formation_energy_in_r2scan_ev": -8.01, "correction_included_in_hse06_ev": 1.53, "bonds_of_the_added_Ti": "O at 1.89, O at 1.95, O at 1.98, O at 1.98, O at 2.04 Å", "atoms_with_most_spin": [{"atom": "Ti109", "spin": 0.78}], "unpaired_electrons_tried_in_either_method": [1], "starts": {"HSE06": 1, "r²SCAN": 9}, "largest_force_ev_per_angstrom": 0.013, "relaxed_positions_of_atoms_that_moved_over_0.15_angstrom": {"Hf20": [9.42, 0.47, 10.22], "Hf23": [8.72, 3.76, 5.89], "Hf27": [1.42, 10.55, 7.86], "O44": [7.86, 1.17, 8.69], "O50": [10.1, 3.51, 7.52], "O85": [8.16, 5.58, 5.57], "O88": [-0.04, 11.15, 6.63], "Ti109": [9.49, 12.54, 7.45]}}, {"charge": "+2", "unpaired_electrons": 2, "carriers": "on or beside the defect", "lowest_of_the_charges_tried_at_fermi_levels": "above 3.64 eV and below 4.37 eV", "formation_energy_in_r2scan_ev": -5.14, "correction_included_in_hse06_ev": 0.83, "bonds_of_the_added_Ti": "O at 1.95, O at 2.02, O at 2.03, O at 2.09, O at 2.15 Å", "atoms_with_most_spin": [{"atom": "Ti109", "spin": 1.41}, {"atom": "Hf23", "spin": 0.13, "from_the_added_atom_angstrom": 2.7, "bonds": "O at 1.96, O at 2.01, O at 2.08, O at 2.15, O at 2.18, O at 2.35, O at 2.83 Å"}], "unpaired_electrons_tried_in_either_method": [0, 2], "starts": {"HSE06": 1, "r²SCAN": 11}, "largest_force_ev_per_angstrom": 0.034, "relaxed_positions_of_atoms_that_moved_over_0.15_angstrom": {"Hf20": [9.41, 0.51, 10.16], "Hf23": [8.71, 3.7, 5.99], "Hf27": [1.42, 10.55, 7.86], "O44": [7.74, 1.14, 8.75], "O50": [10.14, 3.55, 7.58], "O88": [-0.01, 11.1, 6.59], "Ti109": [9.53, 12.53, 7.48]}}, {"charge": "+1", "unpaired_electrons": 1, "carriers": "on or beside the defect", "lowest_of_the_charges_tried_at_fermi_levels": "above 4.37 eV and below 4.67 eV", "formation_energy_in_r2scan_ev": -1.68, "correction_included_in_hse06_ev": 0.32, "bonds_of_the_added_Ti": "O at 1.97, O at 2.08, O at 2.10, O at 2.11, O at 2.17 Å", "atoms_with_most_spin": [{"atom": "Ti109", "spin": 0.93}], "unpaired_electrons_tried_in_either_method": [1, 3], "starts": {"HSE06": 2, "r²SCAN": 11}, "largest_force_ev_per_angstrom": 0.009, "relaxed_positions_of_atoms_that_moved_over_0.15_angstrom": {"Hf23": [8.71, 3.65, 6.03], "O44": [7.71, 1.14, 8.76], "O47": [0.57, 12.29, 9.02], "O50": [10.16, 3.53, 7.59], "Ti109": [9.56, 12.44, 7.5]}}, {"charge": "0", "unpaired_electrons": 2, "carriers": "on or beside the defect", "lowest_of_the_charges_tried_at_fermi_levels": "above 4.67 eV", "formation_energy_in_r2scan_ev": 2.15, "bonds_of_the_added_Ti": "O at 2.01, O at 2.06, O at 2.14, O at 2.16, O at 2.16 Å", "atoms_with_most_spin": [{"atom": "Ti109", "spin": 1.33}, {"atom": "Hf16", "spin": 0.15, "from_the_added_atom_angstrom": 2.9, "bonds": "O at 2.02, O at 2.06, O at 2.10, O at 2.15, O at 2.16, O at 2.17 Å"}], "unpaired_electrons_tried_in_either_method": [0, 2, 4], "starts": {"HSE06": 1, "r²SCAN": 15}, "largest_force_ev_per_angstrom": 0.018, "relaxed_positions_of_atoms_that_moved_over_0.15_angstrom": {"Hf23": [8.72, 3.66, 6.01], "O47": [0.53, 12.29, 9.02], "O50": [10.14, 3.53, 7.56], "O74": [8.5, 9.53, 9.31], "O88": [0.19, 11.33, 6.26], "O102": [0.66, 9.8, 9.65], "Ti109": [9.58, 12.36, 7.47]}}]}